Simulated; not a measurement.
{"formula": "C14H14BrNO5", "space_group": "P2_1", "property": "doping limits", "method": {"name": "r²SCAN+rVV10 supercells of the charged native defects, at one k-point, corrected for their size, and set against HSE06's band edges", "program": "VASP 6.6.1, with our DFT code for the band edges and the permittivity, and pydefect 0.10.1 for the correction", "known_error": "Where two crystals' limits differed by 0.75 eV or more, the one with the lower value had reached the higher measured carrier density in 26 of 26 p-type pairs, mostly against three oxides, and 36 of 47 n-type ones, and in wide gaps the limits can be too hopeful by 0.7 eV or more."}, "notes": ["A limit is the Fermi level at which the first of these native defects costs nothing, and says nothing of whether a dopant dissolves or is shallow. The growth may be as rich in Br as the element is at 0 K, and isn't limited by the hot gas."], "caution": "Some of these results are doubtful; see the notes after them.", "structure": {"cell": {"a": 9.898, "b": 6.979, "c": 11.004, "beta": 116.38}, "sites": [["C", "2a", 0.0278, 0.0076, 0.2161], ["C", "2a", 0.0193, 0.5814, 0.5938], ["C", "2a", 0.0477, 0.5, 0.0549], ["C", "2a", 0.1031, 0.9866, 0.0381], ["C", "2a", 0.1238, 0.5135, 0.8762], ["C", "2a", 0.1411, 0.9925, 0.1754], ["C", "2a", 0.1611, 0.513, 0.0141], ["C", "2a", 0.1722, 0.6537, 0.6938], ["C", "2a", 0.2383, 0.5276, 0.8217], ["C", "2a", 0.2776, 0.3315, 0.7823], ["C", "2a", 0.2804, 0.6722, 0.6302], ["C", "2a", 0.326, 0.4769, 0.5997], ["C", "2a", 0.3957, 0.3448, 0.7239], ["C", "2a", 0.4278, 0.1506, 0.6805], ["H", "2a", 0.1506, 0.7959, 0.7241], ["H", "2a", 0.1904, 0.9706, 0.0053], ["H", "2a", 0.1776, 0.2586, 0.7071], ["H", "2a", 0.2286, 0.7579, 0.5379], ["H", "2a", 0.2581, 0.9839, 0.2498], ["H", "2a", 0.2276, 0.4038, 0.5221], ["H", "2a", 0.278, 0.5251, 0.0879], ["H", "2a", 0.3403, 0.596, 0.8974], ["H", "2a", 0.3243, 0.0851, 0.6056], ["H", "2a", 0.3797, 0.7506, 0.7015], ["H", "2a", 0.4086, 0.4915, 0.5594], ["H", "2a", 0.4733, 0.0349, 0.1388], ["H", "2a", 0.48, 0.054, 0.7668], ["H", "2a", 0.5063, 0.1707, 0.6364], ["O", "2a", 0.0289, 0.0838, 0.5281], ["O", "2a", 0.0733, 0.0118, 0.3549], ["O", "2a", 0.3116, 0.0267, 0.8759], ["O", "2a", 0.4143, 0.2624, 0.0141], ["O", "2a", 0.4641, 0.913, 0.177], ["N", "2a", 0.3374, 0.1973, 0.8999], ["Br", "2a", 0.0993, 0.5059, 0.2432]], "relaxed_in": "r²SCAN+rVV10", "starting_structure": "a measured one from the Crystallography Open Database"}, "values": {"host_band_gap_eV": 2.93, "p_type_limit_above_valence_band_eV": null, "n_type_limit_below_conduction_band_eV": 4.16, "growth_for_these_limits": "the one that needs the least gas"}, "ground_state": {"method": "r²SCAN+rVV10", "program": "our DFT code", "energy_above_hull_meV_per_atom": 320, "magnetic_order": "none"}, "notes_on_the_results": {"notes": ["The limits are from vacancies of C, H, O, N and Br; interstitial C, H, O, N and Br; the antisites C on H, C on O, C on N, C on Br, H on C, H on O, H on N, H on Br, O on C, O on H, O on N, O on Br, N on C, N on H, N on O, N on Br, Br on C, Br on H, Br on O and Br on N. Of the sites of C, H and O, only three each were calculated. Net charges are in brackets, with any spin. The elements' usual charges are no guide here, so each is taken with its electrons paired at growing charges of both signs, up to one that is too great for it, and beyond 4 only as far as its ions' full charges lead. Unpaired electrons are tried where one of those states has a level for them. A listed state needn't be the defect's stable one anywhere in the gap, and at a high charge may include carriers that the host traps beside it. A defect that rebuilds its bonds in a way that wasn't calculated may cost less, which would make a limit too hopeful. The supercell has 140 atoms, and its images lie 11.1 Å apart. There, at one mean-value k-point, away from Γ, VASP relaxed 506 defect structures with PBEsol, and then, with r²SCAN+rVV10, each defect's best at each charge that it held. A relaxation stops, often at its first step in the second functional, once it is predicted to gain under 4 meV more in the first or 8 meV in the second, and that gain is counted. One that runs out of steps may have up to 50 meV left. The size correction (after Kumagai and Oba) uses a static permittivity of 2.8 to 3.6 by axis.", "Aligned by the mean electrostatic potential, HSE06's valence-band top lies 0.37 eV below r²SCAN+rVV10's, and its conduction-band bottom 0.57 eV above r²SCAN+rVV10's, whose gap is 1.98 eV with the supercell's settings. The chemical potentials are bounded by the crystal's competing phases, calculated in our DFT code with r²SCAN+rVV10 at 0 K, and by H₂, N₂ and O₂ at 1000 K and 1 bar, with free energies from CODATA and the NIST-JANAF tables. Any lower form of its own formula is ignored. These energies put the crystal 320 meV per atom above its competing phases of other formulas, so it is taken as level with them, which narrows the chemical potentials' range or fixes them. No growth is in equilibrium with so unstable a crystal. Its own atoms' chemical potentials are on average 0.32 eV higher than those that are used, and one element's may be many times that, which could shift a limit either way.", "p-type limit: not settled, since the atoms didn't settle around one form of H on O (+), which might pin first. The structures that did settle put it at 0.62 eV or more, counted from the valence-band top into the gap. With the Fermi level at that value, H on O (+) costs nothing. This is with chemical potentials, counted from the elements at 0 K, of 0.00 eV for C, −0.46 eV for H, −2.28 eV for O, −1.03 eV for N and −0.72 eV for Br, in equilibrium with elemental C, N₂ gas at 1000 K and 1 bar, solid H₂O from the Materials Project, solid NH₄Br from the Materials Project and solid (H₃O)Br·3H₂O from the Materials Project. By these energies the crystal can't form from H₂, N₂ and O₂ at 1000 K and 1 bar (−0.71 eV for H, −1.03 eV for N and −1.10 eV for O), so the growth that needs the least of those gases is taken, whether or not it is the best. For p-type doping it is usually the worst.", "In that growth, with the Fermi level at the valence-band top, the formation energies, in the order in which the donors would pin it, are −0.62 eV for H on O (+), 0.18 eV for N on C (+), 0.22 eV for interstitial H (+), 0.78 eV for Br on O (+), 0.84 eV for the N vacancy (+), 1.23 eV for O on C (+, spin 1/2), 3.08 eV for O on C (2+), 1.54 eV for O on Br (+), 1.63 eV for the H vacancy (+), 1.71 eV for H on C (+), 3.50 eV for the C vacancy (2+), 1.88 eV for O on H (+), 2.21 eV for the C vacancy (+, spin 1/2), 2.42 eV for the Br vacancy (+), 4.94 eV for interstitial C (2+), 2.53 eV for interstitial Br (+), 2.64 eV for Br on C (+), 8.73 eV for Br on C (3+), 3.06 eV for N on Br (+, spin 1/2), 3.15 eV for interstitial C (+, spin 1/2), 3.61 eV for interstitial N (+), 3.91 eV for C on H (+) and 3.96 eV for C on Br (+). Where a defect costs more at a greater charge, by these energies it never takes that charge with the Fermi level in the gap. For a lower form of interstitial C (2+), a lower form of H on C (+) and a lower form of Br on C (+) there is only a rough estimate from PBEsol, by which each would pin the Fermi level later. H on O (+) has 1 N at 1.06 Å, where O had 1 N at 1.23 Å, and lies 1.2 Å off the site, and one O atom has moved 1.3 Å towards the defect's site.", "n-type limit: 4.16 eV, counted from the conduction-band bottom into the gap. With the Fermi level there, C on N (−) costs nothing. This is in the same growth.", "In that growth, with the Fermi level at the conduction-band bottom, the formation energies, in the order in which the acceptors would pin it, are −4.16 eV for C on N (−), −1.57 eV for H on N (−, spin 1/2), −1.19 eV for H on O (−), −1.72 eV for H on N (2−), −0.81 eV for the N vacancy (−), −0.18 eV for Br on O (−), 0.02 eV for H on C (−), 0.36 eV for interstitial Br (−), 0.71 eV for the C vacancy (−, spin 1/2), 1.48 eV for the C vacancy (2−), 0.75 eV for O on H (−), 0.77 eV for N on O (−), 0.83 eV for N on C (−), 0.84 eV for interstitial H (−), 1.55 eV for interstitial N (−), 1.64 eV for the H vacancy (−), 1.89 eV for C on O (−, spin 1/2), 1.99 eV for the Br vacancy (−), 3.06 eV for Br on C (−), 3.22 eV for O on N (−), 3.24 eV for N on H (−, spin 1/2) and 4.03 eV for C on H (−). Where a defect costs more at a greater charge, by these energies it never takes that charge with the Fermi level in the gap. For a lower form of interstitial N (−), a lower form of interstitial Br (−), a lower form of C on H (−), C on O (2−), N on H (2−) and a lower form of Br on C (−) there is only a rough estimate from PBEsol, by which each would pin the Fermi level later. C on N (−) has 2 O at 1.27 Å, where N had 2 O at 1.23 Å.", "HSE06 often falls short in a gap this wide. DD-RSH-CAM, a hybrid whose exact exchange follows the crystal's screening in r²SCAN, puts the band edges 5.0 eV apart, by our DFT code and without spin–orbit coupling. In oxides that is often 0.5 eV or more too wide. With its edges in place of HSE06's, the same defects would give an n-type limit of 5.28 eV. In our tests on four oxides and nitrides, published n-type limits lay within about 0.2 eV of DD-RSH-CAM's, and three p-type ones between the two hybrids'.", "The C vacancy (4+), the H vacancy (3+), the H vacancy (2+), the O vacancy (2+), the O vacancy (+), the N vacancy (3+), the N vacancy (2+), the Br vacancy (3+), the Br vacancy (2+), interstitial C (4+), interstitial C (3+), interstitial H (3+), interstitial H (2+), interstitial O (2+), interstitial O (+), interstitial N (3+), interstitial N (2+), interstitial Br (3+), C on H (3+), C on H (2+), C on O (2+), C on O (+), C on N (+), C on Br (3+), C on Br (2+), H on C (3+), H on C (2+), H on O (3+), H on O (2+), H on N (2+), H on N (+), H on Br (2+), H on Br (+), O on C (4+), O on C (3+), O on H (3+), O on N (+), O on N (3+), O on N (2+), O on Br (3+), O on Br (2+), N on C (3+), N on C (2+), N on H (2+), N on H (+), N on O (+), N on O (3+), N on O (2+), N on Br (2+), Br on C (2+), Br on H (2+), Br on O (3+), Br on O (2+), Br on N (2+) and Br on N (+) are left out, since each doesn't hold that charge here, and takes electrons from the valence band or from distant atoms. The C vacancy (4−), the C vacancy (3−), the H vacancy (3−), the H vacancy (2−), the O vacancy (2−), the O vacancy (−), the N vacancy (3−), the N vacancy (2−), the Br vacancy (3−), the Br vacancy (2−), interstitial C (2−), interstitial C (−), interstitial H (3−), interstitial H (2−), interstitial O (2−), interstitial O (−), interstitial N (3−), interstitial N (2−), interstitial Br (3−), interstitial Br (2−), C on H (3−), C on H (2−), C on O (4−), C on N (3−), C on N (2−), C on Br (−), H on C (3−), H on C (2−), H on O (3−), H on O (2−), H on N (4−), H on Br (2−), H on Br (−), O on C (2−), O on C (−), O on H (3−), O on H (2−), O on N (3−), O on N (2−), O on Br (−), N on C (3−), N on C (2−), N on H (4−), N on H (3−), N on O (3−), N on O (2−), N on Br (2−), N on Br (−), Br on C (3−), Br on C (2−), Br on H (2−), Br on H (−), Br on O (3−), Br on O (2−), Br on N (2−) and Br on N (−) are left out, since each doesn't hold that charge here, and gives electrons to the conduction band or to distant atoms. Whether a defect holds a charge was tested only in PBEsol or r²SCAN, so a state that is left out might be held with the Fermi level between r²SCAN's band edge and HSE06's. One of the runs for each of C on H (3+), Br on C (3+), H on C (3−), N on C (−) and Br on C (−) gave no usable energy, so a cheaper form may have been missed. A hole or an electron in a wide orbital that is made of a band's own states is taken to move with that band's edge from r²SCAN to HSE06. The formation energies above include that change, which is 0.75 eV for interstitial Br (+), 0.75 eV for O on C (2+), 0.75 eV for O on Br (+), 0.37 eV for N on Br (+, spin 1/2) and 1.50 eV for Br on C (3+).", "The remaining notes are on the crystal's structure and ground state.", "In our tests on crystals of molecules, so narrow a gap in r²SCAN+rVV10 was typically 25 to 40% narrower than HSE06's, which may itself be too narrow."]}, "run_times": {"this_property": ["Our DFT code, r²SCAN single point, 2 runs (70 atoms): 9 s (18 k-points) and 46 s (60 k-points) on 16 vCPUs.", "Our DFT code, r²SCAN single point with band energies, 3 runs (70 atoms): from 22 s (45 k-points, bands at 4 k-points) to 40 s (18 k-points, bands at 23 k-points) on 16 vCPUs, summing to 92 s.", "Our DFT code, HSE06 single point with band energies (70 atoms, 18 k-points, bands at 2 k-points): 4.7 min on 32 vCPUs (Intel Xeon).", "Our DFT code, r²SCAN DFPT Γ-point phonons, permittivity and Born charges with their ground state (70 atoms, 24 k-points, further k-points of its own for the field's response): 4.3 min on 16 vCPUs (AMD EPYC).", "pydefect, finite-size charge corrections, 548 runs: 2 to 4 s each on 4 vCPUs, summing to 20 min.", "Our DFT code, r²SCAN DFPT permittivity and Born charges with their ground state (70 atoms, 24 k-points, further k-points of its own for the field's response): 63 s on 16 vCPUs (Intel Xeon).", "Our DFT code, RPA@r²SCAN dielectric matrix at one q-point with its ground state (70 atoms, 2 k-points, 2,840 empty bands, 100 eV screening cutoff): 4.9 min on 16 vCPUs (Intel Xeon).", "Our DFT code, DD-RSH-CAM single point (70 atoms, 18 k-points): 4.1 min on 32 vCPUs (AMD EPYC).", "Our DFT code, DD-RSH-CAM's screened stand-in single point with band energies (70 atoms, 18 k-points, bands at 2 k-points): 3.7 min on 32 vCPUs (AMD EPYC).", "Its runs, timed or not, include those on the perfect crystal, and any on an element, but not those behind its hull of competing phases."]}}